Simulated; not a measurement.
{"formula": "MnFeSi", "space_group": "Pnma", "property": "magnetic ground state among collinear orders", "method": {"name": "r²SCAN", "program": "dft", "known_error": "On metals of V to Ni other than oxides and halides in our tests, it told rightly whether a magnet has a net moment or is an antiferromagnet in 82 of 96, made strong magnets' net moments 14% too large on average, and gave moments to 13 of 22 that have no magnetic order. Its competing phases and elements may have used any of our builds. Put on one zero, their energies agreed within 0.13 meV per atom in nine of ten, but about one magnetic run in fifty ended in another state."}, "notes": ["The moments are spins alone, and a site's is that within a sphere whose radius is about 0.4 of its atom's shortest bond.", "Moments that are too large can reverse the polarisation's sign, as they do in iron.", "In our tests r²SCAN made most magnetic metals' net moments too large, a few by over half. A weak moment can be several times too large, and even a large one may not be real.", "r²SCAN's large moments on Mn made several metals' volumes over 5% too large in our tests."], "caution": "Some of these results are doubtful; see the notes after them.", "structure": {"cell": {"a": 6.325, "b": 3.16, "c": 7.346}, "sites": [["Mn", "4c", 0.0483, 0.25, 0.164], ["Fe", "4c", 0.1291, 0.25, 0.5678], ["Si", "4c", 0.2522, 0.25, 0.8652]], "relaxed_in": "r²SCAN", "starting_structure": "a calculated one from the Open Quantum Materials Database"}, "values": {"magnetic_order": "ferromagnetic", "kind_of_order_is_decided_in_this_method": true, "net_moment_μB_per_formula_unit": 5.04, "magnetisation_T": 1.6, "site_moments_μB": {"Mn": 3.14, "Fe": 2.14, "Si": -0.14}, "spin_polarisation_at_fermi_level_percent": -42, "list_of_orders": [{"order": "parallel spins", "energy_meV_per_magnetic_atom": 0}, {"order": "spins opposed in none of the Fe–Fe pairs at 2.48 Å, none of the Fe–Mn pairs at 2.68 Å, all at 2.76 Å and all of the Fe–Fe pairs at 4.14 Å", "energy_meV_per_magnetic_atom": 159}, {"order": "spins opposed in all of the Fe–Fe pairs at 2.48 Å, none of the Fe–Mn pairs at 2.68 Å, half at 2.76 Å and half of the Fe–Fe pairs at 4.14 Å", "energy_meV_per_magnetic_atom": 169}, {"order": "Fe opposed to Mn (spins opposed in none of the Fe–Fe pairs at 2.48 Å, all of the Fe–Mn pairs at 2.68 Å, all at 2.76 Å and none of the Fe–Fe pairs at 4.14 Å)", "energy_meV_per_magnetic_atom": 282}]}, "ground_state": {"method": "r²SCAN", "program": "dft", "energy_above_hull_meV_per_atom": 0}, "notes_on_the_results": {"notes": ["By their coarse meshes of k-points, the list's energies can be several meV off.", "The polarisation is averaged over about 0.1 eV, and is negative since it favours the minority spin.", "The crystal's relaxation moved far from the starting structure.", "This is the lowest state found from 28 collinear starts. The list's distances and energies, per Mn or Fe atom, are from rougher runs with fewer k-points, on the structure relaxed from parallel spins. With the two compared states relaxed and with the full k-points, the best other state (spins opposed in all of the Fe–Fe pairs at 2.48 Å, none of Fe–Mn at 2.68 Å, none at 2.76 Å and none of Fe–Fe at 4.14 Å) lies 129 meV per Mn or Fe atom higher. The list leaves out further states, from +169 up."]}}